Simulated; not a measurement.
{"material": "VAu₂ on 6H-SiC(000-1)", "family": "contacts to silicon carbide", "design": {"semiconductor": "6H-SiC", "face": "(000-1)", "contact": "VAu2"}, "name": "VAu₂ on 6H-SiC(000-1)", "semiconductor": "6H-SiC", "semiconductor_face": "(000-1)", "contact": "VAu2", "contact_structure": "relaxed from COD 1510476", "contact_space_group": "Cmcm", "spin": "none, so any magnetic order is left out", "terminating_element": null, "segregated_element": null, "method": "Periodic cells of alternating semiconductor and contact, each with two interfaces and its own orientation of the contact, which takes the strain. The learned potential PET-MAD chose each cell's endings and arrangement. Our DFT code then relaxed all but the semiconductor's middle in r²SCAN (PAW, 480 eV). A barrier joins r²SCAN's Fermi level to the bulk's HSE06 band edges through the electrostatic potential in that middle, with spin–orbit coupling in the valence edge. It is the named face's, and the interface energy is the mean of that face's and the opposite one's. The interface energy is against the bulk semiconductor and the strained contact, whose strain energy is the learned potential's, at the chemical potentials given, which are in the middle of any range that is left free, and against the pure element for any added atoms. That with no reservoir has each cell at the potentials that favour it least, of those that the two crystals allow. A relaxation has settled once its forces are under 0.12 eV/Å and the next step promises under 0.03 eV, or once they are under 0.35 eV/Å and two steps have gained under 0.03 eV.", "check_against_measurements": {"summary": "This method failed its comparison with measurements on such contacts. Against 8 published barriers of cleanly laid or reacted contacts on bare 6H-SiC, it was 0.39 eV off (root mean square), and 0.18 eV too high on average. Seven more, on oxygen-covered 3C-SiC, were 0.71 eV too low. Over all 15, the difference between two contacts was 0.51 eV off, which is worse than the 0.41 eV of predicting none, and had the right sign in only 12 of 23 pairs that differ by 0.2 eV or more. Most compounds, and interface energies, are unchecked. The calculated gaps are 0.11 to 0.14 eV under the measured ones in Hara's thesis (Kyoto University). So these values are this method's, and aren't known to be a real contact's.", "properties": {}}, "notes": ["on this polar face the barrier is rough, as the potential's slope in the semiconductor's middle is followed in a straight line to the face", "every interface is clean and at 0 K; the search lets the outer 3 to 4 Å of each crystal mix, which for a reactive metal can take up most or all of the contact, as that may be only 11 Å thick", "the search is short and can miss the lowest arrangement, and the barriers have no image lowering or band bending", "the k-mesh is shifted to leave out the zone's centre, so states at a band's very edge aren't sampled; a negative barrier means that the Fermi level lies in the band, and its size is rough", "VASP supplied the band edges' small steps from the k-mesh to the true extrema, and the spin–orbit shift", "the search could add or remove outer atoms, so the element that meets the contact needn't be the one that usually ends this face"], "caution": "Some of these results are doubtful; see the notes after them.", "electron_barrier_eV": 0.68, "hole_barrier_eV": 2.23, "hse06_band_gap_eV": 2.91, "interface_energy_J_per_m2": 1.29, "interface_energy_with_no_reservoir_J_per_m2": 1.7, "values_are": "means over the cells", "cells_without_a_result": 0, "barrier_standard_error_eV": 0.27, "barrier_standard_error_is": "from the 0.27 eV by which such a contact's cells usually scatter", "chemical_potentials_against_the_elements_eV": {"Si": -0.36, "C": -0.36, "V": 0.02, "Au": 0.02}, "cells": [{"contact_face": "(001)", "contact_strains_percent": [-3.2, -3.8], "area_angstrom2": 57.4, "formula": "C56Au33Si64V16", "electron_barrier_eV": 0.68, "hole_barrier_eV": 2.23, "interface_energy_J_per_m2": 1.29, "rough_electron_barrier_at_the_opposite_face_eV": 1.43, "k_mesh": [4, 4, 1], "largest_force_eV_per_angstrom": 0.25, "relaxation_settled": false, "thickest_mixed_layer_angstrom": 2.8, "contact_atoms": 49, "contact_atoms_over_3.6_angstrom_from_the_semiconductors": 25, "structure_from_the_learned_potential": {"lattice_angstrom": [[6.153, 5.329, 0.0], [-7.692, 2.664, 0.0], [-0.909, -1.587, 36.577]], "species": ["V", "V", "V", "Si", "Au", "Au", "Au", "Au", "Au", "V", "V", "Au", "Au", "Au", "Au", "Au", "Au", "Si", "Si", "Si", "Si", "Si", "Si", "Si", "C", "C", "C", "C", "C", "C", "C", "Si", "Si", "Si", "Si", "Si", "Si", "Si", "C", "C", "C", "C", "C", "C", "C", "Si", "Si", "Si", "Si", "Si", "Si", "Si", "C", "C", "C", "C", "C", "C", "C", "Si", "Si", "Si", "Si", "Si", "Si", "Si", "C", "C", "C", "C", "C", "C", "C", "Si", "Si", "Si", "Si", "Si", "Si", "Si", "C", "C", "C", "C", "C", "C", "C", "Si", "Si", "Si", "Si", "Si", "Si", "Si", "C", "C", "C", "C", "C", "C", "C", "Si", "Si", "Si", "Si", "Si", "Si", "Si", "C", "C", "C", "C", "C", "C", "C", "Si", "Si", "Si", "Si", "Si", "Si", "Si", "C", "C", "C", "C", "C", "C", "C", "Si", "Si", "Si", "Si", "Si", "Si", "Si", "Au", "Au", "V", "Au", "Au", "V", "Au", "Au", "Au", "Au", "Au", "Au", "V", "V", "V", "Au", "Au", "Au", "Au", "Au", "Au", "V", "V", "V", "V", "V", "V", "Au", "Au", "Au", "Au", "Au", "Au"], "cartesian_positions_angstrom": [[-1.428, 1.265, -15.683], [0.185, 5.826, -15.62], [-4.452, 4.885, -15.544], [-2.007, 4.092, -15.542], [-3.927, 2.241, -15.23], [-6.545, 3.201, -15.242], [2.682, 4.813, -15.245], [-2.366, 6.614, -15.226], [0.336, 3.206, -15.037], [2.234, 2.259, -13.102], [-3.624, 3.947, -13.087], [-1.247, 4.856, -12.884], [0.362, 7.41, -12.762], [-0.192, 1.41, -12.781], [1.451, 4.681, -12.724], [4.325, 4.153, -12.705], [-2.913, 1.494, -12.738], [-4.642, 4.461, -10.504], [-1.525, 4.47, -10.473], [0.001, 1.743, -10.399], [0.032, 7.126, -10.385], [4.596, 4.429, -10.356], [1.534, 4.432, -10.355], [-3.053, 1.763, -10.369], [-3.078, 3.57, -9.842], [-1.521, 6.232, -9.777], [-0.022, 3.541, -9.79], [-6.14, 3.558, -9.754], [3.066, 3.54, -9.732], [1.55, 6.214, -9.742], [-1.534, 0.877, -9.729], [-3.074, 3.568, -7.909], [-6.149, 3.56, -7.87], [-0.006, 3.55, -7.884], [-1.531, 6.22, -7.874], [3.072, 3.544, -7.856], [1.545, 6.22, -7.855], [-1.538, 0.883, -7.849], [-3.072, 5.33, -7.259], [-1.545, 2.67, -7.263], [-4.602, 2.677, -7.259], [0.002, 5.326, -7.255], [1.531, 2.667, -7.245], [-7.685, 2.663, -7.243], [3.075, 5.321, -7.237], [-4.614, 2.67, -5.356], [-3.072, 5.326, -5.356], [-1.54, 2.669, -5.358], [0.005, 5.328, -5.355], [0.003, -0.001, -5.347], [1.537, 2.666, -5.352], [3.079, 5.328, -5.347], [-6.153, 3.555, -4.721], [3.08, 3.55, -4.724], [-3.077, 3.551, -4.722], [-1.534, 6.213, -4.724], [-1.538, 0.892, -4.722], [-0.001, 3.553, -4.723], [1.542, 6.221, -4.722], [-6.153, 3.553, -2.831], [3.077, 3.553, -2.831], [-3.077, 3.553, -2.831], [-1.538, 6.217, -2.831], [-1.538, 0.888, -2.831], [0.0, 3.553, -2.831], [1.538, 6.217, -2.831], [0.0, 1.776, -2.204], [1.538, 4.441, -2.204], [-4.615, 4.441, -2.204], [4.615, 4.441, -2.204], [-3.077, 1.776, -2.204], [-1.538, 4.441, -2.204], [0.0, 7.105, -2.204], [0.0, 1.776, -0.317], [1.538, 4.441, -0.317], [-4.615, 4.441, -0.317], [4.615, 4.441, -0.317], [-3.077, 1.776, -0.317], [-1.538, 4.441, -0.317], [0.0, 7.105, -0.317], [-4.615, 2.664, 0.307], [-3.077, 5.329, 0.307], [-1.538, 2.664, 0.307], [0.0, 5.329, 0.307], [0.0, 0.0, 0.307], [1.538, 2.664, 0.307], [3.077, 5.329, 0.307], [-4.615, 2.664, 2.2], [-3.077, 5.329, 2.2], [-1.538, 2.664, 2.2], [0.0, 5.329, 2.2], [0.0, 0.0, 2.2], [1.538, 2.664, 2.2], [3.077, 5.329, 2.2], [0.0, 1.776, 2.831], [1.538, 4.441, 2.831], [-4.615, 4.441, 2.831], [4.615, 4.441, 2.831], [-3.077, 1.776, 2.831], [-1.538, 4.441, 2.831], [0.0, 7.105, 2.831], [-0.002, 1.77, 4.723], [1.539, 4.437, 4.71], [-4.618, 4.439, 4.709], [4.615, 4.442, 4.71], [-3.072, 1.775, 4.716], [-1.533, 4.438, 4.717], [0.005, 7.109, 4.715], [-6.15, 3.556, 5.358], [3.077, 3.551, 5.337], [-3.081, 3.552, 5.35], [-1.541, 6.222, 5.332], [-1.544, 0.882, 5.372], [0.007, 3.545, 5.359], [1.547, 6.214, 5.342], [-1.541, 6.218, 7.204], [3.088, 3.555, 7.212], [1.543, 6.21, 7.221], [-6.151, 3.554, 7.241], [0.02, 3.55, 7.246], [-3.092, 3.559, 7.235], [-1.54, 0.881, 7.271], [-0.007, 5.334, 7.808], [-0.002, -0.005, 7.858], [-1.543, 2.673, 7.858], [-3.074, 5.337, 7.859], [-4.615, 2.65, 7.88], [1.566, 2.664, 7.89], [3.071, 5.319, 7.896], [-0.104, 5.618, 9.654], [-1.651, 2.938, 9.677], [-7.345, 2.569, 9.711], [-4.95, 2.425, 9.739], [1.885, 2.835, 9.761], [2.917, 5.025, 9.762], [-3.116, 5.274, 9.756], [-3.12, 1.663, 11.151], [0.026, 1.981, 11.088], [-1.374, 4.504, 11.379], [4.818, 4.535, 11.335], [-4.634, 4.113, 11.548], [1.132, 4.631, 11.463], [-0.439, 6.69, 12.743], [-1.8, 2.524, 13.588], [2.49, 3.419, 13.494], [2.103, 6.104, 13.633], [-2.643, 5.156, 13.587], [0.718, 1.268, 13.68], [4.662, 5.206, 14.182], [-4.461, 3.381, 14.26], [0.06, 4.441, 14.272], [3.467, 4.387, 16.508], [-1.189, 3.497, 16.526], [-5.837, 2.637, 16.506], [-1.67, 6.21, 15.946], [1.36, 2.666, 16.069], [-3.272, 1.753, 16.127], [-3.775, 4.418, 16.061], [-0.724, 0.86, 15.948], [0.84, 5.285, 16.036], [-3.16, 6.69, 19.136], [-0.106, 3.15, 19.214], [-4.665, 2.243, 19.076], [-2.649, 4.02, 18.791], [-7.256, 3.123, 18.904], [1.938, 4.874, 18.783], [-5.188, 4.873, 18.614], [-2.1, 1.318, 18.638], [-0.567, 5.791, 18.562]]}, "structure_relaxed_in_r2scan": {"lattice_angstrom": [[6.153, 5.329, 0.0], [-7.692, 2.664, 0.0], [-0.27, -1.271, 36.393]], "species": ["V", "V", "V", "Si", "Au", "Au", "Au", "Au", "Au", "V", "V", "Au", "Au", "Au", "Au", "Au", "Au", "Si", "Si", "Si", "Si", "Si", "Si", "Si", "C", "C", "C", "C", "C", "C", "C", "Si", "Si", "Si", "Si", "Si", "Si", "Si", "C", "C", "C", "C", "C", "C", "C", "Si", "Si", "Si", "Si", "Si", "Si", "Si", "C", "C", "C", "C", "C", "C", "C", "Si", "Si", "Si", "Si", "Si", "Si", "Si", "C", "C", "C", "C", "C", "C", "C", "Si", "Si", "Si", "Si", "Si", "Si", "Si", "C", "C", "C", "C", "C", "C", "C", "Si", "Si", "Si", "Si", "Si", "Si", "Si", "C", "C", "C", "C", "C", "C", "C", "Si", "Si", "Si", "Si", "Si", "Si", "Si", "C", "C", "C", "C", "C", "C", "C", "Si", "Si", "Si", "Si", "Si", "Si", "Si", "C", "C", "C", "C", "C", "C", "C", "Si", "Si", "Si", "Si", "Si", "Si", "Si", "Au", "Au", "V", "Au", "Au", "V", "Au", "Au", "Au", "Au", "Au", "Au", "V", "V", "V", "Au", "Au", "Au", "Au", "Au", "Au", "V", "V", "V", "V", "V", "V", "Au", "Au", "Au", "Au", "Au", "Au"], "cartesian_positions_angstrom": [[-1.494, 1.135, -15.523], [0.009, 5.556, -15.633], [-4.648, 4.826, -15.524], [-2.018, 3.941, -15.481], [-3.939, 2.224, -15.203], [-6.588, 3.03, -15.308], [2.628, 4.754, -15.237], [-2.419, 6.498, -15.138], [0.356, 3.033, -14.885], [2.2, 2.182, -13.013], [-3.64, 3.967, -13.129], [-1.285, 4.938, -12.854], [0.444, 7.346, -12.75], [-0.19, 1.129, -12.77], [1.402, 4.645, -12.738], [4.191, 4.137, -12.677], [-2.879, 1.507, -12.757], [-4.635, 4.454, -10.477], [-1.536, 4.46, -10.471], [-0.0, 1.735, -10.428], [0.026, 7.119, -10.383], [4.6, 4.442, -10.358], [1.532, 4.441, -10.375], [-3.054, 1.77, -10.388], [-3.073, 3.561, -9.811], [-1.528, 6.229, -9.79], [-0.016, 3.535, -9.807], [-6.149, 3.55, -9.745], [3.068, 3.554, -9.737], [1.552, 6.221, -9.744], [-1.537, 0.882, -9.726], [-3.076, 3.56, -7.897], [-6.154, 3.553, -7.869], [-0.007, 3.543, -7.9], [-1.53, 6.223, -7.888], [3.071, 3.55, -7.863], [1.544, 6.221, -7.864], [-1.536, 0.886, -7.857], [-3.07, 5.332, -7.251], [-1.541, 2.667, -7.251], [-4.612, 2.671, -7.249], [0.001, 5.323, -7.255], [1.531, 2.662, -7.236], [-7.691, 2.663, -7.231], [3.078, 5.33, -7.229], [-4.615, 2.674, -5.359], [-3.072, 5.324, -5.356], [-1.54, 2.668, -5.359], [0.002, 5.324, -5.359], [-0.002, -0.007, -5.347], [1.539, 2.67, -5.347], [3.071, 5.33, -5.346], [-6.159, 3.554, -4.717], [3.086, 3.554, -4.715], [-3.075, 3.549, -4.715], [-1.535, 6.21, -4.715], [-1.54, 0.891, -4.717], [-0.003, 3.551, -4.715], [1.533, 6.228, -4.716], [-6.153, 3.553, -2.831], [3.077, 3.553, -2.831], [-3.077, 3.553, -2.831], [-1.538, 6.217, -2.831], [-1.538, 0.888, -2.831], [0.0, 3.553, -2.831], [1.538, 6.217, -2.831], [0.0, 1.776, -2.204], [1.538, 4.441, -2.204], [-4.615, 4.441, -2.204], [4.615, 4.441, -2.204], [-3.077, 1.776, -2.204], [-1.538, 4.441, -2.204], [0.0, 7.105, -2.204], [0.0, 1.776, -0.317], [1.538, 4.441, -0.317], [-4.615, 4.441, -0.317], [4.615, 4.441, -0.317], [-3.077, 1.776, -0.317], [-1.538, 4.441, -0.317], [0.0, 7.105, -0.317], [-4.615, 2.664, 0.307], [-3.077, 5.329, 0.307], [-1.538, 2.664, 0.307], [0.0, 5.329, 0.307], [0.0, 0.0, 0.307], [1.538, 2.664, 0.307], [3.077, 5.329, 0.307], [-4.615, 2.664, 2.2], [-3.077, 5.329, 2.2], [-1.538, 2.664, 2.2], [0.0, 5.329, 2.2], [0.0, 0.0, 2.2], [1.538, 2.664, 2.2], [3.077, 5.329, 2.2], [0.0, 1.776, 2.831], [1.538, 4.441, 2.831], [-4.615, 4.441, 2.831], [4.615, 4.441, 2.831], [-3.077, 1.776, 2.831], [-1.538, 4.441, 2.831], [0.0, 7.105, 2.831], [0.004, 1.774, 4.729], [1.538, 4.438, 4.712], [-4.605, 4.438, 4.712], [4.616, 4.45, 4.71], [-3.074, 1.778, 4.717], [-1.541, 4.434, 4.717], [0.008, 7.105, 4.714], [-6.138, 3.552, 5.353], [3.079, 3.553, 5.323], [-3.078, 3.546, 5.358], [-1.542, 6.217, 5.31], [-1.542, 0.894, 5.376], [0.0, 3.549, 5.358], [1.55, 6.214, 5.334], [-1.547, 6.224, 7.18], [3.081, 3.551, 7.191], [1.553, 6.203, 7.208], [-6.135, 3.548, 7.248], [0.015, 3.554, 7.253], [-3.077, 3.548, 7.247], [-1.535, 0.891, 7.29], [-0.01, 5.35, 7.763], [0.01, -0.006, 7.862], [-1.534, 2.68, 7.904], [-3.08, 5.336, 7.817], [-4.598, 2.63, 7.886], [1.566, 2.665, 7.879], [3.077, 5.308, 7.88], [-0.134, 5.588, 9.604], [-1.632, 2.948, 9.748], [-7.339, 2.577, 9.726], [-4.917, 2.295, 9.75], [1.886, 2.875, 9.754], [2.993, 4.96, 9.749], [-3.205, 5.383, 9.708], [-3.097, 1.558, 11.238], [0.079, 2.03, 11.133], [-1.441, 4.669, 11.324], [4.895, 4.566, 11.388], [-4.614, 4.05, 11.373], [1.103, 4.701, 11.405], [-0.723, 6.603, 13.223], [-2.256, 2.305, 13.785], [2.154, 3.117, 13.452], [1.841, 5.82, 13.671], [-2.954, 4.936, 13.493], [0.242, 1.205, 13.802], [4.287, 4.926, 14.102], [-4.883, 3.156, 14.04], [-0.284, 4.102, 14.051], [2.952, 4.334, 16.434], [-1.709, 3.456, 16.359], [-6.38, 2.586, 16.291], [-2.22, 6.094, 15.96], [0.846, 2.641, 16.119], [-3.82, 1.698, 16.22], [-4.34, 4.31, 15.901], [-1.269, 0.764, 16.015], [0.321, 5.23, 15.885], [-3.525, 6.607, 18.986], [-0.468, 3.066, 18.986], [-5.11, 2.176, 18.833], [-3.09, 3.938, 18.702], [-7.682, 3.037, 18.71], [1.554, 4.825, 18.76], [-5.609, 4.801, 18.497], [-2.515, 1.262, 18.628], [-0.976, 5.685, 18.42]]}}], "notes_on_the_results": {"notes": ["the relaxation of cell 1 stopped before it had settled, so those values aren't a fully relaxed interface's", "in its cell the two crystals have mixed, so the interface isn't abrupt: the barrier there is that of the mixed layer found, and not of the contact's own crystal and face, and the interface energy includes the heat of that reaction, as far as this thin cell and short search let it go", "the search could add or remove atoms at the chemical potentials given, as if from a reservoir, and the interface energy includes what that gained; had the two crystals been their only source, with pure elements left over, the same cells would give 1.70 J/m², or less if those elements reacted in turn"]}, "run_times": ["structure search with the learned potential PET-MAD, 3 runs (168 to 216 atoms): 942 to 1,136 s each on 16 vCPUs (AMD EPYC).", "r²SCAN relaxation in our DFT code (169 atoms): 643 s on 16 vCPUs (AMD EPYC).", "r²SCAN single point in our DFT code (169 atoms): 1,089 s on 16 vCPUs (AMD EPYC)."]}